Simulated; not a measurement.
{"material": "amorphous SiO₂/largely crystalline HfO₂ with an oxide layer of 75% W and 25% Rb", "family": "dipole layers between amorphous silica and largely crystalline hafnia", "design": {"dopant": "W", "codopant": "Rb", "share": 25}, "added_cations_1e14_per_cm2": {"Rb": 1.81, "W": 5.44}, "method": "Learned potentials made this structure. NEP89 quenched the two films, and PET-MAD relaxed them, and then, with every mass set to 25 u, melted the middle of the stack at 5000 K, held it at 3200 K for 4.5 ps, cooled it to 1400 K in 9 ps and then to 100 K, and relaxed it. r²SCAN at 500 eV (PAW, Γ point, dipole correction) then relaxed it for up to 12 steps, towards 0.12 eV/Å. Atoms tagged 0 stayed where the potentials put them, and those tagged 2 moved as one body. The undoped stacks' and crystalline oxides' values were calculated beforehand in the DFT code, with the same PAW files. A threshold shift is the vacuum step of a blank, which is the same stack with a layer of HfO₂, less this stack's.", "check_against_measurements": "This method missed its check: for six elements, differences between mean shifts were 0.32 V off, where 0.25 was allowed and predicting no change gives 0.44. That supports a large change's direction, and not its size. The other quantities are unchecked. No measured shift was compared for Rb. No measured shift was compared for W.", "limits": "There is no silicon channel, gate metal or fixed charge, and the layer was put at the interface by hand. The potentials have no explicit long-range electrostatics. PET-MAD's energies favour large dipoles more than r²SCAN's do, so it probably exaggerates differences between layers. The slab's free faces can set its gap. The melt's height is fixed by an assumed volume for each oxide, which the added thickness mostly repeats.", "note": "This is one small glass. Its step scatters from glass to glass by 0.6 to 1.2 V, depending on the layer, so only the mean of many is a prediction. A state's shares are as the DFT code divides it among the atoms, and another division would give other shares.", "zero_of_the_shifts": "The blank only adds HfO₂ to HfO₂, which should shift nothing, yet its vacuum step lies 0.26 ± 0.05 V from that of the stack with no layer, for an unknown cause. So the zero of these shifts is unsure by about that much, and those from the blank were mostly more negative than the measured ones.", "threshold_shift_of_all_cells_V": {"mean": -0.943, "standard_error": 0.091, "cells": 125, "mean_from_the_stack_with_no_layer": -0.665}, "r2SCAN": {"vacuum_step_hafnia_less_silica_eV": -0.891, "slab_gap_eV": 3.052, "highest_filled_state_shares": {"Si": 0.0, "O": 0.95, "Hf": 0.05, "W": 0.0, "Rb": 0.0}, "lowest_empty_state_shares": {"Si": 0.0, "O": 0.4, "Hf": 0.02, "W": 0.59, "Rb": 0.0}, "threshold_shift_V": -0.501, "largest_force_left_eV_per_angstrom": 0.066, "dopants": {"Rb": {"effective_coordination_number": 5.17, "oxygen_bond_angstrom": 2.988, "share_of_its_oxygens_on_Si": 0.09, "share_of_its_oxygens_on_Hf": 0.27}, "W": {"effective_coordination_number": 4.13, "oxygen_bond_angstrom": 1.824, "share_of_its_oxygens_on_Si": 0.0, "share_of_its_oxygens_on_Hf": 0.38}}, "Si_O_Si_bridges": 48, "oxygens_on_one_Si": 0, "O_O_bonds": 0}, "structure_from_the_learned_potentials": {"cell_angstrom": [10.5, 10.5, 30.0], "elements": "Si O O O O O O O O O Si Si O Si O O O O O Si O O Si Si Si O O Si O O O O O Si Si Si Si O O O Si O Si O O Si O Si O O O O O O O Si Si O O Si O Si Si O O Si O O O O O Si Hf Hf O Hf Hf O O O Hf O Hf O O O O O O O O O O O Hf Hf O O O O O O O O O O O Hf O O O Hf O Hf Hf O Hf O O Hf O Hf Hf O O Hf O O Hf O O Hf Hf O Hf O O O Hf O Hf O O Hf O W Rb O O W W W O W O O O O O Rb O O W O O O O O O O O", "tags": "010010000000111110100001100110100011110101010110101010110010011000011110111212122212222222211122112221121221121212111212122211122111212111121221111111111111111111111111111", "positions_angstrom": [[1.001, 0.464, 6.043], [0.784, 9.275, 9.784], [0.733, 9.462, 5.417], [10.414, 1.648, 5.702], [2.74, 8.942, 11.633], [9.079, 9.995, 8.381], [3.467, 5.588, 7.256], [7.79, 6.24, 5.055], [2.524, 7.428, 5.43], [0.857, 7.606, 7.368], [3.625, 1.691, 6.507], [9.263, 5.832, 5.638], [9.128, 1.876, 12.068], [4.196, 9.551, 11.395], [6.277, 1.994, 12.138], [7.586, 4.084, 11.978], [2.048, 10.344, 15.549], [1.061, 4.887, 7.605], [0.603, 0.01, 12.049], [0.24, 6.236, 7.998], [2.949, 3.075, 6.994], [9.174, 3.035, 7.735], [0.988, 7.881, 5.766], [8.157, 5.301, 11.09], [2.336, 3.732, 11.038], [4.939, 6.402, 5.107], [7.831, 2.153, 5.677], [0.077, 1.444, 11.432], [0.338, 6.389, 9.581], [4.55, 7.909, 7.187], [4.876, 1.851, 9.905], [6.599, 3.22, 7.735], [0.977, 0.293, 7.649], [2.572, 4.368, 7.868], [7.716, 2.522, 11.567], [0.053, 10.421, 8.902], [0.525, 6.2, 11.176], [7.439, 9.008, 10.235], [10.41, 6.859, 5.046], [5.37, 8.494, 11.819], [3.802, 6.824, 6.222], [7.743, 2.348, 9.949], [9.294, 2.764, 6.111], [8.077, 4.828, 9.51], [5.089, 1.95, 5.839], [6.438, 7.832, 10.778], [2.679, 3.944, 9.45], [7.906, 3.385, 8.712], [1.205, 2.634, 11.478], [3.947, 0.714, 7.74], [4.201, 0.521, 12.106], [9.305, 6.053, 7.262], [10.376, 1.216, 9.843], [6.349, 5.993, 7.217], [1.791, 5.207, 11.53], [4.768, 1.931, 11.519], [7.565, 9.588, 8.711], [6.233, 4.165, 5.28], [0.59, 7.678, 11.848], [6.339, 5.727, 5.611], [6.504, 0.295, 8.485], [4.97, 0.546, 8.949], [1.159, 9.127, 11.36], [2.498, 0.951, 5.595], [7.126, 8.416, 7.692], [6.422, 2.822, 6.148], [9.533, 4.225, 5.386], [9.663, 5.485, 11.637], [5.662, 7.175, 9.508], [3.737, 3.203, 11.792], [4.45, 9.779, 9.805], [5.906, 7.376, 7.922], [1.861, 2.948, 20.849], [8.822, 2.697, 20.772], [2.966, 1.268, 17.99], [8.812, 7.018, 24.526], [5.329, 7.946, 20.858], [1.808, 8.272, 22.941], [10.222, 1.127, 14.629], [1.812, 0.298, 23.136], [3.561, 9.684, 23.425], [5.311, 8.272, 22.943], [7.052, 5.4, 19.599], [0.064, 5.868, 24.949], [3.561, 3.061, 24.896], [8.811, 5.546, 23.14], [0.061, 8.308, 24.898], [5.31, 3.022, 22.94], [7.057, 3.06, 24.896], [7.06, 8.31, 24.901], [3.562, 0.621, 24.95], [0.096, 6.876, 21.119], [3.609, 4.204, 21.278], [8.723, 1.286, 19.3], [3.561, 4.433, 23.425], [0.061, 9.683, 23.428], [8.838, 4.816, 15.236], [0.114, 0.224, 17.377], [0.062, 3.06, 24.894], [7.06, 0.621, 24.954], [1.812, 3.023, 22.94], [8.773, 6.532, 19.396], [0.312, 1.674, 20.57], [3.562, 5.87, 24.952], [1.438, 6.798, 18.986], [8.81, 8.272, 22.943], [5.313, 0.297, 23.136], [10.364, 0.025, 19.417], [3.398, 1.653, 20.759], [5.31, 5.547, 23.137], [8.889, 3.987, 19.229], [7.061, 9.683, 23.43], [1.753, 9.663, 19.489], [1.813, 7.018, 24.523], [5.29, 2.708, 20.762], [7.322, 0.471, 14.678], [7.054, 0.125, 19.623], [8.81, 0.296, 23.14], [7.084, 9.387, 21.301], [5.312, 1.768, 24.523], [7.05, 6.843, 21.159], [8.811, 1.768, 24.525], [5.311, 7.018, 24.526], [7.06, 5.871, 24.95], [7.099, 0.078, 17.438], [3.719, 10.482, 19.49], [7.1, 4.122, 21.214], [0.062, 0.621, 24.95], [1.812, 1.77, 24.523], [0.033, 4.133, 21.292], [8.772, 9.246, 19.284], [1.734, 8.119, 20.802], [7.06, 4.434, 23.425], [7.05, 1.621, 21.096], [0.062, 4.434, 23.424], [5.378, 1.272, 19.274], [5.25, 4.089, 19.292], [3.432, 6.898, 20.85], [8.78, 7.967, 20.868], [1.814, 5.548, 23.133], [10.471, 5.427, 19.655], [3.557, 8.311, 24.895], [8.81, 3.022, 22.941], [3.678, 5.434, 19.499], [4.85, 1.898, 15.826], [0.595, 1.42, 16.061], [8.763, 8.512, 16.229], [1.875, 4.27, 19.31], [3.496, 9.45, 17.564], [8.745, 4.168, 16.798], [4.476, 8.07, 16.567], [6.568, 1.093, 16.074], [6.13, 7.646, 16.775], [1.479, 6.303, 16.996], [2.02, 5.123, 15.858], [0.972, 7.669, 16.1], [7.407, 5.142, 17.5], [3.448, 6.648, 17.506], [4.01, 7.57, 14.988], [4.34, 4.521, 14.569], [7.537, 2.65, 16.441], [4.981, 10.021, 15.853], [3.432, 0.608, 16.368], [2.257, 2.201, 15.754], [7.306, 6.638, 11.427], [5.392, 9.265, 19.372], [10.468, 9.416, 21.276], [10.188, 2.842, 16.808], [3.591, 9.385, 21.288], [10.309, 5.406, 17.467], [5.402, 6.559, 19.325]]}, "structure_after_r2SCAN": {"cell_angstrom": [10.5, 10.5, 30.0], "elements": "Si O O O O O O O O O Si Si O Si O O O O O Si O O Si Si Si O O Si O O O O O Si Si Si Si O O O Si O Si O O Si O Si O O O O O O O Si Si O O Si O Si Si O O Si O O O O O Si Hf Hf O Hf Hf O O O Hf O Hf O O O O O O O O O O O Hf Hf O O O O O O O O O O O Hf O O O Hf O Hf Hf O Hf O O Hf O Hf Hf O O Hf O O Hf O O Hf Hf O Hf O O O Hf O Hf O O Hf O W Rb O O W W W O W O O O O O Rb O O W O O O O O O O O", "tags": "010010000000111110100001100110100011110101010110101010110010011000011110111212122212222222211122112221121221121212111212122211122111212111121221111111111111111111111111111", "positions_angstrom": [[1.001, 0.464, 6.043], [0.788, 9.269, 9.778], [0.733, 9.462, 5.417], [10.414, 1.648, 5.702], [2.74, 8.938, 11.611], [9.079, 9.995, 8.381], [3.467, 5.588, 7.256], [7.79, 6.24, 5.055], [2.524, 7.428, 5.43], [0.857, 7.606, 7.368], [3.625, 1.691, 6.507], [9.263, 5.832, 5.638], [9.154, 1.901, 12.046], [4.199, 9.55, 11.396], [6.287, 1.982, 12.115], [7.58, 4.082, 11.979], [2.779, 10.972, 15.17], [1.061, 4.887, 7.605], [0.59, -0.01, 12.055], [0.24, 6.236, 7.998], [2.949, 3.075, 6.994], [9.174, 3.035, 7.735], [0.988, 7.881, 5.766], [8.156, 5.295, 11.086], [2.36, 3.742, 11.034], [4.939, 6.402, 5.107], [7.831, 2.153, 5.677], [0.107, 1.449, 11.45], [0.327, 6.398, 9.58], [4.55, 7.909, 7.187], [4.871, 1.849, 9.898], [6.599, 3.22, 7.735], [0.977, 0.293, 7.649], [2.572, 4.368, 7.868], [7.729, 2.516, 11.563], [0.054, 10.421, 8.907], [0.524, 6.196, 11.174], [7.442, 9.002, 10.232], [10.41, 6.859, 5.046], [5.368, 8.481, 11.808], [3.802, 6.824, 6.222], [7.751, 2.35, 9.946], [9.294, 2.764, 6.111], [8.07, 4.828, 9.508], [5.089, 1.95, 5.839], [6.439, 7.83, 10.772], [2.702, 3.961, 9.446], [7.906, 3.385, 8.712], [1.247, 2.625, 11.44], [3.947, 0.714, 7.74], [4.208, 0.524, 12.094], [9.305, 6.053, 7.262], [10.391, 1.206, 9.857], [6.349, 5.993, 7.217], [1.796, 5.213, 11.519], [4.774, 1.935, 11.51], [7.565, 9.588, 8.711], [6.233, 4.165, 5.28], [0.582, 7.675, 11.85], [6.339, 5.727, 5.611], [6.504, 0.295, 8.485], [4.969, 0.543, 8.949], [1.159, 9.12, 11.353], [2.498, 0.951, 5.595], [7.126, 8.416, 7.692], [6.422, 2.822, 6.148], [9.533, 4.225, 5.386], [9.661, 5.478, 11.623], [5.669, 7.164, 9.504], [3.767, 3.224, 11.776], [4.461, 9.774, 9.806], [5.906, 7.376, 7.922], [2.485, 3.419, 20.545], [9.449, 3.196, 20.452], [3.548, 1.827, 17.72], [9.436, 7.486, 24.218], [5.946, 8.441, 20.55], [2.432, 8.74, 22.634], [10.922, 1.77, 14.297], [2.435, 0.766, 22.829], [4.185, 10.153, 23.118], [5.935, 8.741, 22.636], [7.659, 5.913, 19.3], [0.688, 6.336, 24.642], [4.185, 3.53, 24.589], [9.435, 6.014, 22.832], [0.685, 8.776, 24.591], [5.933, 3.49, 22.632], [7.681, 3.528, 24.588], [7.684, 8.779, 24.593], [4.186, 1.09, 24.642], [0.736, 7.364, 20.806], [4.23, 4.695, 20.966], [9.36, 1.778, 19.006], [4.185, 4.901, 23.118], [0.685, 10.151, 23.12], [9.483, 5.366, 14.947], [0.789, 0.791, 17.041], [0.686, 3.528, 24.587], [7.684, 1.089, 24.647], [2.435, 3.491, 22.633], [9.404, 7.02, 19.116], [0.956, 2.154, 20.239], [4.186, 6.339, 24.645], [2.147, 7.247, 18.704], [9.434, 8.741, 22.636], [5.937, 0.765, 22.828], [11.002, 0.518, 19.082], [4.034, 2.142, 20.461], [5.934, 6.015, 22.829], [9.526, 4.486, 18.89], [7.684, 10.151, 23.122], [2.385, 10.136, 19.173], [2.436, 7.486, 24.216], [5.922, 3.202, 20.446], [7.941, 1.071, 14.408], [7.685, 0.62, 19.316], [9.434, 0.764, 22.833], [7.714, 9.87, 20.984], [5.936, 2.236, 24.216], [7.664, 7.335, 20.841], [9.435, 2.237, 24.218], [5.934, 7.486, 24.218], [7.683, 6.34, 24.642], [7.779, 0.61, 17.143], [4.337, 10.985, 19.196], [7.735, 4.605, 20.892], [0.686, 1.089, 24.643], [2.436, 2.238, 24.216], [0.653, 4.612, 20.977], [9.414, 9.74, 18.964], [2.362, 8.609, 20.506], [7.684, 4.902, 23.117], [7.674, 2.111, 20.779], [0.686, 4.902, 23.117], [6.004, 1.773, 18.951], [5.87, 4.587, 18.987], [4.054, 7.384, 20.582], [9.41, 8.465, 20.557], [2.438, 6.016, 22.826], [11.108, 5.918, 19.355], [4.181, 8.78, 24.588], [9.434, 3.49, 22.634], [4.274, 5.926, 19.231], [5.502, 2.504, 15.615], [1.25, 2.04, 15.767], [9.352, 9.076, 15.802], [2.494, 4.735, 19.004], [4.129, 10.032, 17.25], [9.383, 4.75, 16.524], [5.109, 8.65, 16.24], [7.215, 1.665, 15.83], [6.755, 8.19, 16.421], [2.104, 6.905, 16.684], [2.552, 5.81, 15.428], [1.556, 8.329, 15.912], [8.041, 5.727, 17.198], [4.07, 7.221, 17.129], [4.642, 8.233, 14.644], [4.853, 5.021, 14.237], [8.19, 3.215, 16.199], [5.647, 10.626, 15.594], [4.085, 1.211, 16.102], [2.898, 2.831, 15.497], [7.298, 6.629, 11.433], [6.007, 9.763, 19.06], [11.094, 9.906, 20.957], [10.841, 3.423, 16.535], [4.217, 9.873, 20.975], [10.946, 5.974, 17.173], [5.991, 7.055, 19.022]]}, "run_times": ["melt and quench of 2 cells with the learned potential PET-MAD, 64 runs (171 atoms): 2,789 to 5,677 s each on 4 vCPUs (AMD EPYC, Intel Xeon).", "r²SCAN relaxation, 128 runs (171 atoms): 146 to 1,477 s each on 16 vCPUs (AMD EPYC, Intel Xeon).", "HSE06 single point, 4 runs (171 atoms): 483 to 1,180 s each on 16 vCPUs (AMD EPYC, Intel Xeon)."]}